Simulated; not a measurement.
{"formula": "SrSnTeSe", "space_group": "Pmm2", "property": "refractive index and optical absorption", "method": {"name": "r²SCAN+rVV10 by independent particles, moved to HSE06's gap, without excitons, local fields, phonons or spin–orbit coupling", "program": "dft", "known_error": "In our tests on 54 crystals with direct gaps over 1.2 eV, it missed the refractive index measured below the gap by 3% on average, while Abbe numbers were about a quarter too high, and absorption near the edge was often only half the measured."}, "notes": ["If p, d or f levels of Te form a band edge, spin–orbit coupling mixes them, which can shrink the spread between polarisations.", "Coordinates of k are in the reciprocal axes of the conventional cell.", "The remaining notes are on the crystal's structure and ground state.", "Without spin–orbit coupling, a narrow gap in r²SCAN+rVV10 of a compound of Sb, Te, Hg or Tl can be too wide as well as too narrow.", "With spin–orbit coupling a gap in r²SCAN+rVV10 is usually too narrow, so it needn't be nearer the real one than the gap without."], "caution": "Some of these results are doubtful; see the notes after them.", "structure": {"cell": {"a": 4.448, "b": 6.304, "c": 4.709}, "sites": [["Sr", "1a", 0, 0, 0], ["Sn", "1d", 0.5, 0.5, 0.4305], ["Te", "1c", 0.5, 0, 0.4968], ["Se", "1b", 0, 0.5, 0.0512]], "relaxed_in": "r²SCAN+rVV10", "starting_structure": "a calculated one from the Alexandria database"}, "values": {"refractive_index_at_long_wavelengths": 3.49, "electronic_permittivity": 12.5, "refractive_index_at_589_nm": 3.05, "refractive_index_at_589_nm_by_polarisation": {"along a": 3.23, "along b": 2.95, "along c": 2.97}, "birefringence_at_long_wavelengths": 1.248, "birefringence_at_589_nm": 0.283, "abbe_number": null, "onset_of_direct_absorption_at_1_per_μm_eV": 0.91, "onset_above_band_gap_eV": 0.22, "onset_of_direct_absorption_at_10_per_μm_eV": 1.47, "direct_absorption_at_589_nm_per_μm": 40, "efficiency_of_an_ideal_solar_cell_0.5_μm_thick_by_direct_absorption_percent": 19.4}, "ground_state": {"method": "r²SCAN+rVV10", "program": "dft", "energy_above_hull_meV_per_atom": 112, "magnetic_order": "none"}, "notes_on_the_results": {"notes": ["Every transition is moved up by 0.17 eV, which makes the least direct gap 0.89 eV, as in HSE06. The band gap in HSE06 is 0.69 eV, and without phonons nothing is absorbed between the two.", "The transition across r²SCAN+rVV10's least direct gap, at a point near k = (0.07, 0.5, 0.5), is allowed: its Kane energy 2|p|²/m is 1.98 eV, as a mean over polarisations (4.7 along a, 0.00 along b and 1.2 along c).", "Some polarisation reaches 1 per μm at 0.89 eV, and at 1.00 eV all of them do, a spread of 0.12 eV. By axis, it is first reached at 0.89 eV along a, 1.00 eV along b and 0.92 eV along c.", "Up to 8 eV, the mean ε₂, smoothed by 0.1 eV, has peaks of 21 at 1.8 eV and 8.9 at 3.6 eV.", "Light of 589 nm lies above the direct gap, so the index there is the real part of a complex one, which we haven't tested and which can change fast with the wavelength. The mean index doesn't rise from 656 nm to 486, where it is 3.43 and 2.64, so it has no Abbe number.", "The mean indices, the absorption, its onsets and the efficiency are from n and k averaged over the three principal polarisations, whose permittivities are the eigenvalues of the complex tensor. The electronic permittivity is the mean of those eigenvalues in the static limit, and so needn't be the mean index squared. At 589 nm the three polarisations have indices of 2.95, 2.97 and 3.23, and coefficients 4πk/λ of 89, 12 and 18 per μm. Where the polarisations differ much, a real film or powder can be far from their mean, depending on its grains' size and orientation. Strong transitions at lower photon energies push at least one polarisation's ε₁ near or below zero there. Local fields and those transitions' lifetimes would move and weaken that resonance, so the values at this wavelength are only rough.", "Sunlight (AM1.5G) offers 60.9 mA/cm² above the band gap of 0.69 eV, of which a film 500 nm thick on a mirror, with no reflection at its front, absorbs 51.4 by direct transitions. With only the radiative loss of a perfect absorber with that gap, a film's efficiency would be 19.4%.", "Spin–orbit coupling, which is left out, narrows the least direct gap by 0.21 eV, and may move the onsets by as much. A solar cell's efficiency could be far from this one.", "The onsets share the error of HSE06's gap. In our tests on 27 semiconductors to which it gave under 1 eV, HSE06 missed the measured gap by 0.2 eV on average."]}, "run_times": {"this_property": ["HSE06 single point with band energies (4 atoms, 108 k-points, bands at 11 k-points): 15 s on 16 vCPUs (AMD EPYC).", "r²SCAN+rVV10 single point with independent-particle optics (4 atoms, 240 k-points, 120-point k-mesh for the optics, 57 bands, k·p interpolation between the k-points): 31 s on 4 vCPUs (AMD EPYC).", "r²SCAN+rVV10 single point with independent-particle optics (4 atoms, 240 k-points, 1 k-point for the optics, 13 empty bands): 17 s on 4 vCPUs (AMD EPYC).", "Together these used 7.2 vCPU-minutes."]}}